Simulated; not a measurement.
{"formula": "YPdAu2", "space_group": "Pmmn", "property": "surface energy and work function", "of": {"face": "(0 0 1)", "termination": "2 Au, with Pd at 0.86 Å beneath it as cut"}, "method": {"name": "r²SCAN on a slab", "program": "dft", "known_error": "In our r²SCAN tests, work functions were 0.2 eV too low on average and up to 0.7 (37 faces of 16 crystals), and five elements' mean surface energies within 21% of measurement; compounds' are untested."}, "notes": ["The surface stress is rough: in our test on one face of a metal, it went from 0.8 to 1.9 N/m with the mesh and the thickness.", "The cut breaks 14.1 Au–Au (3.04 Å), 14.1 Pd–Au (2.93 Å) and 14.1 Y–Au (3.07 Å) bonds per nm², for the two new faces together.", "The slab is bare and stoichiometric. A learned potential (PET-OMat) chose its cut and starting positions, from which r²SCAN relaxed it. A reconstruction may have been missed, and no other thickness was tried.", "The values leave out spin–orbit coupling."], "values": {"surface_energy_J_per_m2": 1.02, "work_function_eV": 4.45, "tensile_surface_stress_averaged_over_directions_N_per_m": 1.2, "outer_atoms_move_out_from_slab_middle_A": {"Au": -0.07}}, "structure": {"origin_choice": 2, "cell": {"a": 5.005, "b": 5.655, "c": 5.317}, "sites": [["Y", "2a", 0.25, 0.25, 0.1502], ["Pd", "2b", 0.25, 0.75, 0.1769], ["Au", "4e", 0.25, 0.5023, 0.662]], "relaxed_in": "r²SCAN", "starting_structure": "a calculated one, made by putting other elements into a structure from the Materials Project or the Crystallography Open Database and relaxing it with the learned potential PET-OMat", "slab": {"atoms": 24, "thickness_A": 16.0, "surface_cell": {"a": 5.0, "b": 5.66, "gamma": 90.0}}}, "ground_state": {"method": "r²SCAN", "program": "dft", "energy_above_hull_meV_per_atom": 3, "magnetic_order": "none"}, "run_times": {"this_property": ["The learned potential PET-OMat, first guess at the structure, which DFT may not use (8 atoms): 7 s on 4 vCPUs (Intel Xeon).", "The learned potential PET-OMat, screening and relaxations of candidate slabs, 3 runs (at most 112 atoms): from 34 s (1 face) to 76 s (13 faces) on 16 vCPUs, summing to 2.6 min.", "r²SCAN relaxation in a fixed cell (24 atoms, 56 k-points, cell with vacuum, 4 steps): 85 s on 4 vCPUs (Intel Xeon 6975P-C).", "r²SCAN relaxation in a fixed cell, 3 runs (cell with vacuum): from 47 s (24 atoms, 49 k-points, 4 steps) to 1.9 min (24 atoms, 56 k-points, 5 steps) on 16 vCPUs (Intel Xeon), summing to 3.9 min.", "r²SCAN single point, 3 runs: from 41 s (8 atoms, 1,430 k-points) to 1.8 min (24 atoms, 110 k-points, cell with vacuum) on 4 vCPUs, summing to 3.4 min.", "r²SCAN single point, 5 runs: from 16 s (8 atoms, 1,452 k-points) to 78 s (24 atoms, 121 k-points, cell with vacuum) on 16 vCPUs (Intel Xeon), summing to 4.6 min.", "Together these used 3.3 vCPU-hours.", "These runs were for 4 cuts of its faces together."]}}